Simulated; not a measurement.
{"formula": "KBa4Sb3O12", "space_group": "Im-3m", "property": "orbital make-up of the electronic states", "method": {"name": "r²SCAN, with Löwdin's projections of the states", "program": "our DFT code", "known_error": "In our tests on 61 crystals, our DFT code and VASP agreed within 0.05 eV on a centre and 1 point on a share nine times in ten, but another choice of orbitals often changes a share by 10 to 60% of itself, and typically moves a centre by 0.1 eV, or by 0.3 for an early metal's d and 0.7 for a metal's p."}, "notes": ["Our DFT code projects the states on free atoms' orbitals, made orthogonal by Löwdin's method, and our own script averages over energy, so counts and shares are approximate.", "A shell's centre is the mean energy of the middle 80% of its filled states, over all its element's atoms, and its marks are the means around their 10% and 90% points. Its count includes its share of the bonds, so a formally empty shell has one too.", "What a shell has below the lowest energy that is counted, as in the 2s bands of N, O and F, is left out, so its count can be short.", "Energies are from the valence-band top, and states are counted down to −12 eV, or −17 for K 3p, Ba 5p and Sb 5s. A shell may have gaps between its marks, so its centre is a mean and needn't be a level. Weight in a distant band can pull a mark far out, and the centre too.", "The shares of the highest filled and the lowest empty state are means over any states that are degenerate with them. Those within 0.3 eV can differ, since a flatter band nearby can outweigh that state.", "The rest of the states lies in shells that aren't named, such as most elements' outer s, or in no orbital, as between the atoms. Most metals' empty p shells aren't projected on, so their neighbours' counts and shares take in part of that weight.", "The empty d shell of Ba is projected on for the shares, and not for the counts.", "The d shell of Ba is wide enough to take in part of the neighbours' states, so its weight in the filled states can be too high.", "These states are calculated without spin–orbit coupling, which would split Ba 5p and Sb 5p.", "The remaining notes are on the crystal's structure and ground state.", "The gap in r²SCAN is typically 20 to 30% too narrow, by our tests."], "structure": {"cell": {"a": 8.437}, "sites": [["K", "2a", 0, 0, 0], ["Ba", "8c", 0.25, 0.25, 0.25], ["Sb", "6b", 0, 0.5, 0.5], ["O", "12d", 0.25, 0, 0.5], ["O", "12e", 0.279, 0, 0]], "relaxed_in": "r²SCAN", "starting_structure": "a calculated one from the Alexandria database"}, "values": {"filled_shells": {"K 3p": {"electrons_per_atom": 5.9, "centre_eV": -10.29, "lower_mark_eV": -10.8, "upper_mark_eV": -8.0}, "Ba 5p": {"electrons_per_atom": 5.9, "centre_eV": -10.57, "lower_mark_eV": -10.8, "upper_mark_eV": -10.0}, "Sb 5s": {"electrons_per_atom": 0.7, "centre_eV": -7.34, "lower_mark_eV": -9.1, "upper_mark_eV": -4.6}, "Sb 5p": {"electrons_per_atom": 1.1, "centre_eV": -4.13, "lower_mark_eV": -6.8, "upper_mark_eV": -2.2}, "O 2p": {"electrons_per_atom": 5.2, "centre_eV": -1.68, "lower_mark_eV": -4.9, "upper_mark_eV": -0.4}}, "shares_within_0.3_eV_of_the_valence_band_top_percent": {"O 2p": 97, "Ba 5d": 2, "the rest": 1}, "shares_within_0.3_eV_of_the_conduction_band_bottom_percent": {"O 2p": 36, "Sb 5s": 34, "Ba 5d": 2, "Sb 5p": 1, "the rest": 27}, "shares_of_the_highest_filled_state_percent": {"O 2p": 99, "the rest": 1}, "shares_of_the_lowest_empty_state_percent": {"Sb 5s": 34, "O 2p": 33, "Ba 5d": 3, "the rest": 30}}, "ground_state": {"method": "r²SCAN", "program": "our DFT code", "energy_above_hull_meV_per_atom": 14, "magnetic_order": "none"}, "notes_on_the_results": {"notes": ["The highest energy at which K 3p holds most of the states is −10.08 eV, and the next band begins 1.25 eV above that. The highest energy at which Ba 5p holds most of the states is −10.38 eV, with no empty range between that and the next filled states."]}, "run_times": {"this_property": ["Our DFT code, r²SCAN single point with density of states, 2 runs (20 atoms, 5×5×5 k-mesh, 10×10×10 k-mesh for the density of states): 11 to 21 s each on 16 vCPUs.", "Of these, the runs added for the analysis of the shells (methods run: r²SCAN) used 2.9 vCPU-minutes.", "Of these, the runs added for the analysis of the band edges (methods run: r²SCAN) used 5.6 vCPU-minutes.", "A calculation may also rest on runs that weren't added for it."]}}